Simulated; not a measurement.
{"material": "amorphous Hf₄₁La₃₇Sc₂₂ oxide", "family": "amorphous high-κ oxides", "design": {"base": "Hf", "second": "La", "second_percent": 37, "third": "Sc", "third_percent": 22, "fourth": null, "fourth_percent": 0, "nitrogen": 0}, "nominal_atomic_percent": {"Hf": 15.16, "La": 13.68, "O": 63.03, "Sc": 8.13}, "method": "One cell of this glass, which learned potentials quenched from the melt and DFT then relaxed. One cell's values scatter about the glass's. Springs kept the hot anions from pairing. So fast a quench leaves more disorder than a real glass has, and the composition may really crystallise or unmix. VASP then calculated the cells in r²SCAN+rVV10 at one k-point, without spin. A cell counts as relaxed if no force is over 0.15 eV/Å. A learned potential proposes how the ions follow a strain or a field, and directions in which it slides are pinned. That can leave one cell's modulus a fifth too high. The moduli are Voigt's averages, an upper bound. Neighbours are counted within 1.32 times the cation's usual distance to its three nearest anions, and their means are over the cations. The mean bond length averages each kind of bond's median. The formation energy is from the elements' crystals and molecules, whose runs had their own cutoff and k-meshes, with no correction. The electrons' responses are plain r²SCAN's. The spectrum is of independent electrons on a finer mesh, with the empty bands raised by HSE06's shift. Tauc's line is fitted where α is 30,000 to 200,000 per cm, and no gap is given where it ends well below the cells' lowest transitions. The index is at 633 nm, from ε∞ in a finite field, with that spectrum's dispersion.", "check_against_measurements": {"summary": "Against measurements on dense films and bulk glasses of oxides and oxynitrides, this method's mean error, and its root-mean-square error in a change, were: density 1% low and 5% (45 cases); Young's modulus 18% low and 21% (29 cases); index 1% high and 3% (34 cases); dielectric constant κ 3% low and 37% (76 cases); Tauc gap 13% low and 23% (31 cases, and 1 with no value). Over amorphous materials of all sorts, they were 1% high and 2% for 50 bond lengths, and 1% high and 13% for 53 coordination numbers. No formation energy or thermal conductivity was compared.", "properties": {"density": {"bar": "met", "least_change_taken_as_resolved": "12%"}, "Young's modulus": {"bar": "missed, with an error in a change of 21% (23% among films), against a bar of 11% and 64% for predicting no change", "least_change_taken_as_resolved": "26%"}, "refractive index": {"bar": "missed, with an error in a change of 4.1% among films, against a bar of 3.5% and 19% for predicting no change", "least_change_taken_as_resolved": "7%"}, "dielectric constant κ": {"bar": "missed, with an error in a change of 37% (45% among films), against a bar of 15% and 90% for predicting no change", "least_change_taken_as_resolved": "57%"}, "Tauc gap": {"bar": "missed, with an error in a change of 23%, against a bar of 9% and 39% for predicting no change", "least_change_taken_as_resolved": "26%"}, "mean bond length": {"bar": "missed, with an error in a change of 2.7% among films, against a bar of 2% and 22% for predicting no change", "least_change_taken_as_resolved": "4%"}, "mean coordination number": {"bar": "missed, with an error in a change of 13% (15% among films), against a bar of 10% and 69% for predicting no change", "least_change_taken_as_resolved": "17%"}}}, "known_limit": "In the comparison with measurements, five of nine films with much La or Zr had a calculated κ of 1.6 to 1.8 times the measured one, though two of LaLuO₃ had a third too little. So a rise in κ that comes from adding either may not be real.", "atoms_in_the_cell": {"Hf": 15, "La": 13, "O": 63, "Sc": 9}, "density_g_per_cm3": 6.871, "youngs_modulus_gpa": 98.715, "mean_coordination": 6.297, "mean_bond_length_angstrom": 2.252, "formation_energy_ev_per_atom": -3.744, "static_dielectric_constant": 21.448, "refractive_index": 2.051, "tauc_gap_ev": 5.438, "bulk_modulus_gpa": 98.053, "shear_modulus_gpa": 37.049, "electronic_dielectric_constant": 4.082, "hse06_gap_between_levels_at_gamma_ev": 5.253, "failures": [], "structure_from_the_learned_potential": {"cubic_cell_side_angstrom": 11.279, "positions_angstrom": {"Hf": [[11.204, 1.584, 6.897], [6.508, 11.0, 5.845], [7.696, 1.399, 8.463], [11.03, 5.453, 6.532], [2.109, 5.403, 11.242], [7.08, 10.241, 2.367], [7.046, 1.368, 0.277], [5.983, 7.274, 7.205], [7.721, 2.402, 3.681], [4.005, 1.539, 6.895], [8.8, 9.166, 7.171], [2.199, 3.686, 8.48], [1.912, 3.41, 4.921], [0.815, 8.262, 4.927], [0.93, 0.165, 3.245]], "La": [[5.648, 4.166, 9.331], [7.623, 7.226, 3.99], [2.49, 8.838, 1.016], [3.997, 9.607, 8.458], [5.242, 4.487, 5.25], [9.963, 3.581, 10.011], [4.183, 8.944, 4.546], [0.278, 0.399, 10.649], [5.164, 4.323, 1.373], [4.259, 1.186, 3.172], [10.215, 8.087, 1.307], [5.855, 8.014, 0.132], [8.496, 6.867, 9.559]], "O": [[1.509, 5.516, 9.283], [7.743, 3.446, 8.764], [7.323, 3.345, 0.534], [6.107, 1.419, 6.978], [5.65, 9.247, 6.61], [1.784, 4.906, 6.852], [2.801, 4.402, 1.629], [0.739, 4.098, 3.189], [0.602, 3.874, 0.117], [10.465, 9.368, 6.019], [9.478, 5.505, 11.106], [8.239, 8.006, 0.256], [7.777, 10.808, 7.63], [2.334, 7.819, 3.544], [0.05, 1.076, 1.749], [4.098, 3.491, 7.644], [6.277, 8.069, 9.102], [0.35, 6.315, 4.514], [3.645, 6.788, 0.233], [1.949, 8.599, 8.935], [3.482, 0.677, 8.661], [8.74, 1.231, 10.252], [7.39, 3.487, 5.345], [4.282, 11.184, 5.792], [5.969, 8.543, 2.591], [9.321, 2.106, 7.345], [7.681, 0.959, 2.187], [6.622, 5.617, 2.591], [6.624, 10.552, 0.498], [0.503, 9.701, 0.372], [6.033, 1.501, 9.743], [11.147, 0.629, 4.973], [7.938, 9.481, 5.277], [5.032, 1.743, 0.924], [0.178, 11.254, 8.091], [5.828, 10.851, 3.864], [5.596, 6.934, 5.187], [0.431, 7.316, 6.929], [6.459, 5.257, 7.342], [11.187, 3.533, 5.661], [2.732, 10.558, 2.874], [6.513, 5.725, 10.978], [2.011, 1.896, 3.47], [5.843, 2.975, 3.277], [1.944, 2.151, 6.684], [3.368, 3.948, 10.188], [2.207, 9.037, 6.098], [9.282, 5.46, 5.464], [8.975, 3.616, 2.751], [1.101, 6.721, 1.204], [8.052, 7.385, 7.086], [0.501, 2.619, 8.764], [0.067, 9.571, 3.527], [9.967, 8.772, 8.751], [4.074, 7.066, 7.772], [3.941, 10.07, 10.785], [9.86, 5.091, 8.101], [3.88, 2.583, 5.096], [9.366, 6.295, 2.64], [8.829, 9.429, 2.821], [2.213, 1.326, 0.194], [3.06, 4.969, 4.367], [8.126, 0.725, 4.816]], "Sc": [[10.206, 4.806, 3.75], [9.547, 10.491, 4.486], [8.276, 4.217, 6.924], [1.865, 5.856, 3.031], [0.445, 9.289, 7.843], [1.325, 2.815, 1.578], [8.172, 5.101, 1.314], [2.169, 6.834, 7.929], [3.973, 0.851, 10.671]]}}, "structure_relaxed_by_dft": {"cubic_cell_side_angstrom": 11.253, "positions_angstrom": {"Hf": [[11.178, 1.59, 6.885], [6.49, 11.009, 5.841], [7.684, 1.411, 8.442], [11.008, 5.445, 6.495], [2.108, 5.377, 11.226], [7.058, 10.188, 2.359], [7.044, 1.36, 0.279], [5.953, 7.247, 7.197], [7.727, 2.383, 3.647], [4.014, 1.587, 6.869], [8.708, 9.12, 7.134], [2.2, 3.662, 8.468], [1.927, 3.419, 4.914], [0.837, 8.252, 4.933], [0.931, 0.162, 3.253]], "La": [[5.638, 4.155, 9.317], [7.657, 7.181, 4.061], [2.471, 8.83, 0.972], [3.853, 9.657, 8.286], [5.285, 4.489, 5.158], [9.938, 3.583, 9.987], [4.215, 8.92, 4.492], [0.23, 0.402, 10.627], [5.14, 4.329, 1.386], [4.238, 1.186, 3.122], [10.176, 8.031, 1.3], [5.821, 8.04, 0.074], [8.501, 6.836, 9.514]], "O": [[1.514, 5.488, 9.274], [7.739, 3.465, 8.765], [7.323, 3.332, 0.552], [6.113, 1.477, 6.953], [5.672, 9.223, 6.626], [1.779, 4.887, 6.829], [2.793, 4.367, 1.63], [0.765, 4.092, 3.191], [0.602, 3.846, 0.122], [10.404, 9.316, 6.015], [9.474, 5.512, 11.116], [8.184, 7.99, 0.266], [7.765, 10.814, 7.605], [2.342, 7.813, 3.554], [0.023, 1.067, 1.769], [4.093, 3.52, 7.629], [6.433, 8.008, 9.055], [0.353, 6.309, 4.501], [3.636, 6.754, 0.252], [1.893, 8.572, 8.921], [3.437, 0.751, 8.64], [8.743, 1.233, 10.231], [7.432, 3.483, 5.302], [4.293, 11.143, 5.856], [5.888, 8.54, 2.563], [9.292, 2.13, 7.321], [7.704, 0.92, 2.173], [6.603, 5.542, 2.715], [6.582, 10.536, 0.491], [0.465, 9.658, 0.336], [6.022, 1.514, 9.713], [11.133, 0.603, 4.993], [7.893, 9.482, 5.25], [5.03, 1.755, 0.911], [0.145, 11.222, 8.077], [5.818, 10.851, 3.859], [5.546, 6.937, 5.184], [0.447, 7.303, 6.902], [6.432, 5.227, 7.311], [11.163, 3.524, 5.634], [2.731, 10.529, 2.856], [6.489, 5.706, 11.026], [1.996, 1.886, 3.482], [5.847, 2.926, 3.265], [1.945, 2.153, 6.669], [3.366, 3.918, 10.182], [2.227, 9.038, 6.113], [9.263, 5.45, 5.43], [8.992, 3.582, 2.72], [1.092, 6.702, 1.203], [8.021, 7.318, 6.934], [0.492, 2.605, 8.742], [0.066, 9.544, 3.528], [9.878, 8.707, 8.718], [4.069, 7.095, 7.854], [3.921, 10.032, 10.69], [9.849, 5.092, 8.076], [3.882, 2.586, 5.07], [9.331, 6.27, 2.649], [8.794, 9.351, 2.832], [2.208, 1.298, 0.224], [3.073, 4.977, 4.35], [8.129, 0.729, 4.814]], "Sc": [[10.194, 4.767, 3.733], [9.53, 10.462, 4.475], [8.257, 4.217, 6.907], [1.862, 5.863, 3.03], [0.368, 9.245, 7.851], [1.316, 2.791, 1.58], [8.129, 5.107, 1.316], [2.163, 6.808, 7.927], [3.966, 0.845, 10.635]]}}, "run_times": ["melt and quench on the learned potential PET-MAD-S 1.6 (with VASP's single points, to correct its pressure), 6 runs (100 to 103 atoms): 10,520 to 15,045 s each on 4 vCPUs (AMD EPYC).", "r²SCAN+rVV10 relaxation in VASP, 6 runs (100 to 103 atoms): 404 to 1,246 s each on 16 vCPUs (AMD EPYC, Intel Xeon).", "r²SCAN response to a field in VASP, 4 runs (100 to 103 atoms): 2,213 to 4,396 s each on 16 vCPUs (AMD EPYC, Intel Xeon).", "r²SCAN+rVV10 force constants in VASP, 4 runs (100 to 103 atoms): 1,183 to 1,396 s each on 16 vCPUs (AMD EPYC, Intel Xeon).", "r²SCAN+rVV10 elastic constants in VASP, 6 runs (100 to 103 atoms): 1,448 to 4,766 s each on 16 vCPUs (AMD EPYC, Intel Xeon).", "HSE06 levels in VASP, 4 runs (100 to 103 atoms): 475 to 1,021 s each on 16 vCPUs (AMD EPYC).", "r²SCAN optical spectrum in VASP, 4 runs (100 to 103 atoms): 990 to 1,747 s each on 16 vCPUs (AMD EPYC, Intel Xeon)."]}